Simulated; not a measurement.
{"formula": "Ba2RhRuO6", "space_group": "C2/m", "property": "relaxed structure and formation energy", "method": {"name": "r²SCAN", "program": "dft", "known_error": "On oxides and halides in our tests, it missed measured formation enthalpies by 0.07 eV per atom and volumes by 1% on average. Its competing phases and elements may have used any of our builds. Put on one zero, their energies agreed within 0.13 meV per atom in nine of ten, but about one magnetic run in fifty ended in another state."}, "notes": ["A learned potential took the relaxation's first steps, and DFT finished it. No distortion of lower symmetry was looked for, except any that an order of spins or orbitals brings, so the crystal may be unstable against one.", "The hull is built from a list of measured and predicted phases of these elements, in the same method. Most of those were relaxed by a learned potential and then loosely by DFT, which in a few left the potential's cell as it was.", "In our tests the cohesive energies of 22 transition metals missed by 0.4 eV per atom on average, and a compound carries its elements' errors in proportion.", "A label such as Ba1 counts that element's sites, in the structure's order.", "The formation energy is relative to bcc Ba, fcc Rh, hcp Ru and O₂ molecules.", "Our list of phases has no other structure of this formula, so none was compared.", "The calculation leaves out spin–orbit coupling, which is strong on Ru, and can change or remove the moments, and with them the order and any gap.", "r²SCAN can choose the wrong magnetic order, or give one to a crystal that really has none."], "caution": "Some of these results are doubtful; see the notes after them.", "structure": {"cell": {"a": 9.966, "b": 5.74, "c": 10.118, "beta": 108.07}, "sites": [["Ba", "4i", 0.1202, 0, 0.3739], ["Ba", "4i", 0.294, 0, 0.8664], ["Rh", "4i", 0.4035, 0, 0.2304], ["Ru", "2a", 0, 0, 0], ["Ru", "2d", 0, 0.5, 0.5], ["O", "4i", 0.188, 0, 0.141], ["O", "4i", 0.396, 0, 0.6382], ["O", "8j", 0.0637, 0.2406, 0.8954], ["O", "8j", 0.1209, 0.2697, 0.6271]], "relaxed_in": "r²SCAN", "before_relaxation": {"source": "a calculated one from the Alexandria database", "space_group": "R-3m", "cell": {"a": 5.831, "c": 28.898}, "sites": [["Ba", "6c", 0, 0, 0.1237], ["Ba", "6c", 0, 0, 0.2894], ["Rh", "6c", 0, 0, 0.4121], ["Ru", "3a", 0, 0, 0], ["Ru", "3b", 0, 0, 0.5], ["O", "18h", 0.1564, 0.8436, 0.4564], ["O", "18h", 0.1609, 0.8391, 0.0399]]}}, "values": {"formation_energy_eV_per_atom": -1.981, "energy_above_hull_meV_per_atom": 0, "cohesive_energy_eV_per_atom": 5.27, "band_gap_eV": 0.35, "gap_is_direct": false, "least_direct_gap_eV": 0.44, "density_g_per_cm3": 6.94, "volume_Å3_per_atom": 13.75, "magnetic_order": "ferrimagnetic", "kind_of_order_is_decided_in_this_method": true, "net_moment_μB_per_formula_unit": 0.0, "dimensions_of_bonding": 3, "is_polar": false, "nearest_neighbours_Å": {"Ru–O": 1.96, "Rh–O": 2.03, "Ba–O": 2.65}, "neighbours": {"Ba1": "12 O at 2.65 to 3.19 Å [BaO₁₂ anticuboctahedron]", "Ba2": "12 O at 2.77 to 3.26 Å [BaO₁₂ cuboctahedron]", "Rh": "6 O (3 at 2.03 and 3 at 2.05 Å) [RhO₆ octahedron, angles 81 to 95°]", "Ru1 and Ru2": "6 O at 1.96 to 1.98 Å [RuO₆ octahedron, angles 84 to 96°]", "O1": "1 Ru at 1.97 Å, 1 Rh at 2.05 Å (Ru–O–Rh 161°) and 4 Ba (1 at 2.65, 2 at 2.88 and 1 at 3.26 Å)", "O2, O3 and O4": "1 Ru at 1.96 to 1.98 Å, 1 Rh at 2.03 to 2.05 Å (Ru–O–Rh 81 to 171°) and 4 Ba at 2.77 to 3.19 Å"}, "shortest_distances_of_other_pairs_Å": {"Rh–Ru": 2.6, "Ba–Rh": 3.45, "Ba–Ru": 3.5}, "lowest_mixture_of_other_formulas": [{"formula": "Ba3Rh2RuO9", "space_group": "R3m", "share_of_atoms": 0.75, "formation_energy_eV_per_atom": -1.954, "structure_is_by_analogy": true}, {"formula": "BaRuO3", "space_group": "P6_3/mmc", "share_of_atoms": 0.25, "formation_energy_eV_per_atom": -2.047, "structure_is_from": "the Materials Project"}], "energy_above_that_mixture_meV_per_atom": -3}, "notes_on_the_results": {"notes": ["The crystal's relaxation began in space group R-3m with 20 atoms in the primitive cell, and didn't keep that symmetry.", "Through its 12 O, Ba1 shares faces with 7 Ba, 3 Rh and 4 Ru, and corners with 9 Ba and 3 Rh. Through its 12 O, Ba2 shares faces with 7 Ba, 4 Rh and 3 Ru, and corners with 9 Ba and 3 Ru. Through its 6 O, Rh shares faces with 7 Ba and 1 Ru, and corners with 3 Ba and 3 Ru. Through its 6 O, Ru1 shares faces with 8 Ba, and corners with 6 Rh. Through its 6 O, Ru2 shares faces with 6 Ba and 2 Rh, and corners with 6 Ba.", "The band gap is indirect, from the zone-boundary point k = (0, 0, 0.5) to the zone-boundary point k = (0.5, 0.5, 0). Both edges of the gap belong to the spin of the positive moments. The least direct gap within one spin lies at the zone-boundary point k = (0, 0, 0.5). Here k is in the reciprocal axes of the conventional cell.", "Without a U, the gap in r²SCAN of a compound with moments on an open d shell can be several times too narrow."]}, "run_times": {"relaxation_and_ground_state": ["The learned potential PET-MAD, first guess at the structure, which DFT may not use (20 atoms): 13 s on 4 vCPUs (AMD EPYC).", "r²SCAN single point, 5 runs (20 atoms): from 9 s (64 k-points, light settings) to 17 s (98 k-points, spin-polarised, light settings) on 4 vCPUs (AMD EPYC), summing to 69 s.", "r²SCAN single point, 19 runs (spin-polarised): from 9 s (20 atoms, 128 k-points, light settings) to 2.7 min (80 atoms, 64 k-points, light settings) on 16 vCPUs (AMD EPYC), summing to 12 min.", "r²SCAN relaxation, 4 runs (spin-polarised): from 12 s (20 atoms, 64 k-points, 4 steps) to 87 s (40 atoms, 100 k-points, 8 steps) on 16 vCPUs (AMD EPYC), summing to 2.4 min.", "r²SCAN single point with band energies, 3 runs (20 atoms, 160 k-points, spin-polarised): from 21 s (bands at 24 k-points) to 41 s (bands at 156 k-points) on 16 vCPUs (AMD EPYC), summing to 83 s.", "Together these used 4.2 vCPU-hours."]}}